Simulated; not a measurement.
{"formula": "SrCa3S4", "space_group": "Cmmm", "property": "Seebeck coefficient against doping and temperature", "of": {"carriers": "holes"}, "method": {"name": "Boltzmann equation at a constant relaxation time, on r²SCAN's bands with spin–orbit coupling", "program": "The DFT code and BoltzTraP2 26.3.1", "known_error": "In our only tests with gaps over 1 eV in r²SCAN, on three oxides and TiCoSb, whose gaps reach 2.2 eV, it fell short of all 14 measured coefficients, typically by a third."}, "notes": ["BoltzTraP2 interpolated the bands from 233 k-points that symmetry leaves distinct, and misses further points near the edges by about 1 meV.", "Each mass is that of one parabolic band with as many holes and the same conductivity or Seebeck coefficient.", "The values without an axis are for grains of all orientations side by side.", "While one sign of carrier conducts, the coefficient depends on how the relaxation time changes with energy, and not on its length. The second set of values has scattering in proportion to the density of states, which in doped crystals missed measurements by more, nearly always falling short, and sometimes had the wrong sign.", "Doping only moves the Fermi level in the static crystal's bands, which is crude at 10²¹ per cm³. Phonon drag and polarons are left out, and whether the crystal can be so doped or so heated isn't calculated.", "The remaining notes are on the crystal's structure and ground state.", "The gap in r²SCAN is typically 20 to 30% too narrow, by our tests."], "caution": "Some of these results are doubtful; see the notes after them.", "values": {"net_doping_per_cm3": [1e+18, 1e+19, 1e+20, 1e+21], "seebeck_coefficient_microvolt_per_K": {"300 K": [531, 336, 163, 60], "600 K": [649, 452, 263, 112], "900 K": [716, 518, 323, 150]}, "seebeck_coefficient_with_scattering_by_density_of_states_microvolt_per_K": {"300 K": [458, 264, 99, 30], "600 K": [567, 370, 185, 61], "900 K": [633, 435, 244, 88]}, "seebeck_coefficient_by_axis_microvolt_per_K": {"a": {"300 K": [530, 334, 162, 61], "600 K": [649, 451, 262, 114], "900 K": [716, 518, 323, 150]}, "b": {"300 K": [533, 337, 164, 60], "600 K": [650, 453, 263, 111], "900 K": [715, 517, 323, 148]}, "c": {"300 K": [531, 336, 163, 59], "600 K": [649, 451, 262, 111], "900 K": [716, 518, 324, 152]}}, "conductivity_over_relaxation_time_1e18_per_ohm_m_s": {"300 K": [0.03, 0.3, 2.8, 25], "600 K": [0.027, 0.27, 2.7, 25], "900 K": [0.025, 0.25, 2.5, 23]}, "conductivity_over_relaxation_time_by_axis_1e18_per_ohm_m_s": {"a": {"300 K": [0.031, 0.31, 2.9, 25], "600 K": [0.028, 0.28, 2.7, 25], "900 K": [0.026, 0.26, 2.6, 24]}, "b": {"300 K": [0.029, 0.29, 2.8, 25], "600 K": [0.027, 0.27, 2.6, 24], "900 K": [0.025, 0.25, 2.5, 23]}, "c": {"300 K": [0.03, 0.3, 2.9, 25], "600 K": [0.027, 0.27, 2.7, 25], "900 K": [0.026, 0.26, 2.5, 23]}}, "fermi_level_below_the_valence_band_top_eV": {"300 K": [-0.09, -0.03, 0.05, 0.21], "600 K": [-0.25, -0.13, 0.0, 0.2], "900 K": [-0.43, -0.25, -0.07, 0.17]}, "conductivity_mass_in_electron_masses": {"300 K": [0.93, 0.94, 0.99, 1.1], "600 K": [1.0, 1.0, 1.1, 1.1], "900 K": [1.1, 1.1, 1.1, 1.2]}, "seebeck_mass_in_electron_masses": {"300 K": [1.3, 1.4, 1.5, 2.0], "600 K": [1.7, 1.7, 1.7, 2.1], "900 K": [1.9, 1.9, 1.9, 2.0]}, "highest_power_factor_over_relaxation_time_1e10_W_per_m_K2_s": {"300 K": 9.5, "600 K": 31, "900 K": 53}, "doping_at_that_power_factor_per_cm3": {"300 K": 6e+20, "600 K": 1e+21, "900 K": 1e+21}, "seebeck_coefficient_at_that_power_factor_microvolt_per_K": {"300 K": 81, "600 K": 112, "900 K": 150}, "with_a_coefficient_of_at_least_100_microvolt_per_K": {"highest_power_factor_over_relaxation_time_1e10_W_per_m_K2_s": {"300 K": 9.2}, "doping_at_that_power_factor_per_cm3": {"300 K": 3e+20}, "seebeck_coefficient_at_that_power_factor_microvolt_per_K": {"300 K": 101}}, "gap_of_these_bands_eV": 2.78}, "structure": {"cell": {"a": 8.187, "b": 11.575, "c": 4.09}, "sites": [["Sr", "2a", 0, 0, 0], ["Ca", "2b", 0.5, 0, 0], ["Ca", "4f", 0.25, 0.25, 0.5], ["S", "4h", 0.259, 0, 0.5], ["S", "4i", 0, 0.2545, 0]], "relaxed_in": "r²SCAN", "starting_structure": "a calculated one from the Alexandria database"}, "ground_state": {"method": "r²SCAN", "program": "dft", "energy_above_hull_meV_per_atom": 15, "magnetic_order": "none"}, "notes_on_the_results": {"notes": ["The bands have a gap of 2.78 eV, against a gap of 2.81 eV without spin–orbit coupling.", "Within 0.3 eV of their top, the valence bands have maxima at Γ (one valley, shared by 2 bands) and at Γ (one valley, 0.10 eV lower).", "The highest power factor is sought among the dopings of 10¹⁷ to 10²¹ per cm³ that give the coefficient the carriers' own sign, and leave the Fermi level within 0.5 eV of the gap. At 600 and 900 K it is still rising at one of those limits. At 300 K its coefficient is under 100 μV/K in size, so the carriers' own conduction of heat would leave a poor thermoelectric."]}, "run_times": {"this_property": ["r²SCAN+SOC single point with band energies, 3 runs (8 atoms, 54 k-points): from 6 s (bands at 48 k-points) to 35 s (bands at 108 k-points) on 16 vCPUs, summing to 52 s.", "BoltzTraP2, band interpolation and Boltzmann transport (8 atoms, 11 bands, 233 irreducible k-points): 5 s on 4 vCPUs (Intel Xeon).", "BoltzTraP2, band interpolation and search for valleys (8 atoms, 11 bands, 233 irreducible k-points): 3 s on 4 vCPUs (Intel Xeon).", "Together these used 14 vCPU-minutes."]}}